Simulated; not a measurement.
{"formula": "SnHPO4", "space_group": "P2_1/c", "property": "electronic permittivity and Born charges", "method": {"name": "HSE06 perturbation theory, with the ions held, on the structure from r²SCAN+rVV10", "program": "dft", "known_error": "In our tests of HSE06 on 19 crystals without moments, the electronic permittivity was typically 2% from the measured one, and at worst 35% too low, but no tested crystal was molecular or hydrogen-bonded."}, "notes": ["The indices and the reflectance, at normal incidence, hold well below the gap and above the vibrations, and the polarisability is by Clausius and Mossotti's relation. A single permittivity is a mean over directions, and the single index and the reflectance follow from the mean electronic permittivity. The principal indices are listed lowest first, and the birefringence is their spread.", "Tensors have x along a and y in the plane of a and b, and a Born tensor is that of the atom at its site's listed position, with a row for each direction of the field. An element's sites are numbered in the structure's order.", "The structure's stability wasn't tested in HSE06.", "The values leave out spin–orbit coupling.", "The remaining notes are on the crystal's structure and ground state.", "The gap in r²SCAN+rVV10 is typically 20 to 30% too narrow, by our tests."], "caution": "Some of these results are doubtful; see the notes after them.", "values": {"electronic_permittivity": 3.28, "refractive_index": 1.81, "principal_refractive_indices": [1.788, 1.797, 1.847], "birefringence": 0.059, "reflectance_below_the_gap": 0.083, "electronic_polarisability_Å3_per_formula_unit": 9.05, "electronic_permittivity_tensor": [[3.25, 0, 0.05], [0, 3.2, 0], [0.05, 0, 3.4]], "born_charges_e": [{"site": "Sn", "mean": 3.17, "tensor": [[3.15, 0.12, -0.2], [0.08, 2.73, -0.04], [-0.21, -0.19, 3.63]]}, {"site": "H", "mean": 0.94, "tensor": [[0.44, 0.3, 0.1], [0.38, 1.96, 0.5], [0.05, 0.27, 0.43]]}, {"site": "P", "mean": 3.73, "tensor": [[3.99, 0.25, 0.65], [-0.04, 3.31, 0.08], [0.47, -0.13, 3.89]]}, {"site": "O1", "mean": -2.06, "tensor": [[-2.01, 0.94, -0.58], [0.83, -2.02, 0.11], [-0.62, 0.03, -2.13]]}, {"site": "O2", "mean": -2.11, "tensor": [[-2.28, 0.95, -0.7], [0.67, -1.79, -0.22], [-0.62, -0.48, -2.25]]}, {"site": "O3", "mean": -1.96, "tensor": [[-1.93, -0.07, 0.53], [0.01, -1.97, 0.38], [0.66, 0.45, -1.98]]}, {"site": "O4", "mean": -1.71, "tensor": [[-1.34, -0.36, 0.2], [-0.52, -2.22, 0.2], [0.26, 0.24, -1.58]]}]}, "structure": {"cell": {"a": 4.595, "b": 13.431, "c": 5.753, "beta": 98.37}, "sites": [["Sn", "4e", 0.0609, 0.1552, 0.119], ["H", "4e", 0.4118, 0.0131, 0.7093], ["P", "4e", 0.4184, 0.6506, 0.9251], ["O", "4e", 0.186, 0.7183, 0.7864], ["O", "4e", 0.3127, 0.2135, 0.4658], ["O", "4e", 0.3039, 0.59, 0.1151], ["O", "4e", 0.4878, 0.0805, 0.7699]], "relaxed_in": "r²SCAN+rVV10", "starting_structure": "a measured one from the Crystallography Open Database"}, "ground_state": {"method": "r²SCAN+rVV10", "program": "dft", "energy_above_hull_meV_per_atom": 0, "magnetic_order": "none"}, "notes_on_the_results": {"notes": ["Those differ slightly, which adds to the error of any difference between the runs, and can by itself fail a check.", "The field's k-mesh was a little too coarse. So HSE06's response is corrected by two thirds of the change that r²SCAN shows from that mesh to a converged one, since HSE06's electronic permittivity changed by about that share in our tests. Uncorrected, the mean electronic permittivity is 3.26.", "Light that passes straight through the layers has indices of 1.797 and 1.847, which differ by 0.049."]}, "run_times": {"this_property": ["HSE06 single point (28 atoms, 8 k-points): 12 s on 16 vCPUs (AMD EPYC).", "HSE06 DFPT permittivity and Born charges with their ground state (28 atoms, 8 k-points): 7.3 min on 16 vCPUs (AMD EPYC).", "r²SCAN DFPT permittivity and Born charges with their ground state (28 atoms, 8 k-points): 79 s on 16 vCPUs (Intel Xeon).", "r²SCAN DFPT permittivity and Born charges with their ground state (28 atoms, 30 k-points, further k-points of its own for the field's response): 31 s on 16 vCPUs (AMD EPYC).", "Together these used 2.5 vCPU-hours."]}}